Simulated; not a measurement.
{"formula": "Cu10Hg3Zn2Sn5S20", "space_group": "C2", "property": "band gap", "method": {"name": "HSE06, without phonons or spin–orbit coupling, but for the values that name the coupling", "program": "dft", "known_error": "In our tests on 80 compounds of Cu or Ag, HSE06 missed the measured gap by 0.35 eV on average, and was usually too narrow."}, "notes": ["Whether the gap is direct is left open, since the calculated cell is nearly 5 copies of a smaller one, whose bands it folds together.", "The change that spin–orbit coupling makes to the gap is from HSE06 made self-consistent with it."], "caution": "The crystal's structure or ground state is in some doubt; see the notes after the results.", "structure": {"cell": {"a": 12.218, "b": 5.508, "c": 24.617, "beta": 90.49}, "sites": [["Cu", "4c", -0.0058, 0, 0.2557], ["Cu", "4c", 0.105, 0.5008, 0.6449], ["Cu", "4c", 0.0957, 0.5053, 0.1529], ["Cu", "4c", 0.1979, 0.0042, 0.0504], ["Cu", "4c", 0.202, -0.0039, 0.5485], ["Hg", "2a", 0, 0.5002, 0], ["Hg", "4c", 0.2081, 0.5016, 0.7958], ["Zn", "4c", 0.0949, -0.0017, 0.4031], ["Sn", "2b", 0, 0.4981, 0.5], ["Sn", "4c", 0.1031, 0.0024, 0.8974], ["Sn", "4c", 0.1915, 0.5002, 0.3067], ["S", "4c", 0.0408, 0.7631, 0.8196], ["S", "4c", 0.0352, 0.7576, 0.3295], ["S", "4c", 0.0581, 0.2393, 0.5754], ["S", "4c", 0.0584, 0.2447, 0.0822], ["S", "4c", 0.1274, 0.2681, 0.2284], ["S", "4c", 0.1469, 0.2398, 0.7151], ["S", "4c", 0.1564, 0.7521, 0.4755], ["S", "4c", 0.1652, 0.7648, 0.9755], ["S", "4c", 0.2351, 0.7461, 0.1217], ["S", "4c", 0.2512, 0.7362, 0.6183]], "relaxed_in": "r²SCAN", "starting_structure": "a calculated one from the Materials Project"}, "values": {"band_gap_eV": 0.86, "gap_type": null, "least_direct_gap_eV": null, "band_gap_with_spin_orbit_eV": 0.86}, "ground_state": {"method": "r²SCAN", "program": "dft", "energy_above_hull_meV_per_atom": 8, "band_gap_eV": 0.12, "band_gap_with_spin_orbit_eV": 0.09, "magnetic_order": "none"}, "notes_on_the_results": {"notes": ["The coupling changes the ground state's gap, and its direct gaps on average, by so little that the bands are taken not to be inverted by it.", "The remaining notes are on the crystal's structure and ground state.", "The ground state's band edges weren't searched for again with spin–orbit coupling, so its gap with that may be too wide."]}, "run_times": {"this_property": ["HSE06 single point with band energies, 6 runs (40 atoms): from 77 s (12 k-points, bands at 4 k-points) to 2.9 min (15 k-points, bands at 6 k-points) on 32 vCPUs (AMD EPYC), summing to 12 min.", "HSE06 single point, 3 runs (40 atoms): from 3.1 min (9 k-points) to 5.7 min (12 k-points) on 32 vCPUs (AMD EPYC), summing to 13 min.", "HSE06+SOC single point (40 atoms, 12 k-points): 7.9 min on 32 vCPUs (AMD EPYC).", "HSE06+SOC single point with band energies (40 atoms, 12 k-points, bands at 5 k-points): 3.9 h on 8 vCPUs (Intel Xeon).", "Together these used 48 vCPU-hours."]}}